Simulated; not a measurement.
{"formula": "C26H20N2O8", "space_group": "P-1", "property": "band gap", "method": {"name": "HSE06, without phonons or spin–orbit coupling, but for the values that name the coupling", "program": "dft", "known_error": ""}, "notes": ["Coordinates of k are in the reciprocal axes of the conventional cell."], "values": {"band_gap_eV": 3.69, "gap_type": "indirect, but nearly direct", "valence_top_at": "zone-boundary point k = (0.5, 0, −0.5)", "conduction_bottom_at": "zone-boundary point k = (0.5, −0.5, 0.5)", "least_direct_gap_eV": 3.71, "least_direct_gap_at": "zone-boundary point k = (0.5, −0.5, 0.5)", "band_gap_with_spin_orbit_eV": 3.69}, "structure": {"cell": {"a": 4.639, "b": 6.835, "c": 16.662, "alpha": 99.22, "beta": 90.84, "gamma": 95.96}, "sites": [["C", "2i", 0.0445, 0.394, 0.2797], ["C", "2i", 0.1069, 0.9717, 0.5282], ["C", "2i", 0.1622, 0.5548, 0.7808], ["C", "2i", 0.1579, 0.3572, 0.7931], ["C", "2i", 0.1883, 0.7777, 0.5194], ["C", "2i", 0.2391, 0.1099, 0.5926], ["C", "2i", 0.2516, 0.1959, 0.0667], ["C", "2i", 0.3549, 0.7015, 0.8264], ["C", "2i", 0.3449, 0.3071, 0.8504], ["C", "2i", 0.3933, 0.7328, 0.5729], ["C", "2i", 0.4603, 0.547, 0.1046], ["C", "2i", 0.456, 0.3491, 0.1164], ["C", "2i", 0.4458, 0.0529, 0.6423], ["H", "2i", 0.0052, 0.2438, 0.758], ["H", "2i", 0.1018, 0.6625, 0.4702], ["H", "2i", 0.1308, 0.9165, 0.0394], ["H", "2i", 0.1848, 0.2618, 0.6052], ["H", "2i", 0.2333, 0.1798, 0.3136], ["H", "2i", 0.3107, 0.5831, 0.0599], ["H", "2i", 0.359, 0.8542, 0.8166], ["H", "2i", 0.3388, 0.1547, 0.8608], ["H", "2i", 0.4622, 0.5844, 0.5684], ["H", "2i", 0.4437, 0.8393, 0.3094], ["O", "2i", 0.0674, 0.2022, 0.2732], ["O", "2i", 0.0752, 0.2398, 0.0181], ["O", "2i", 0.1815, 0.5215, 0.3304], ["O", "2i", 0.2743, 0.0117, 0.0775], ["N", "2i", 0.4771, 0.1318, 0.3673]], "relaxed_in": "r²SCAN+rVV10", "starting_structure": "a measured one from the Crystallography Open Database"}, "ground_state": {"method": "r²SCAN+rVV10", "program": "dft", "energy_above_hull_meV_per_atom": 191, "band_gap_eV": 2.92, "magnetic_order": "none"}, "notes_on_the_results": {"notes": ["Spin–orbit coupling doesn't change the gap in r²SCAN on this structure, and so is taken not to change HSE06's.", "The remaining notes are on the crystal's structure and ground state.", "Its volume ends 8% smaller than in the measured structure from which it began. The calculation leaves out thermal and zero-point expansion."]}, "run_times": {"this_property": ["HSE06 single point with band energies (56 atoms, 24 k-points, bands at 4 k-points): 72 s on 32 vCPUs (Intel Xeon).", "r²SCAN single point, 2 runs (56 atoms): 11 s (24 k-points) and 12 s (80 k-points) on 16 vCPUs.", "r²SCAN single point with band energies, 2 runs (56 atoms, 24 k-points): 11 s (bands at 67 k-points) and 14 s (bands at 77 k-points) on 16 vCPUs (AMD EPYC).", "r²SCAN+SOC single point with band energies (56 atoms, 24 k-points, with a search for the band edges over many further k-points): 34 s on 16 vCPUs (Intel Xeon).", "Together these used 60 vCPU-minutes.", "Of these, the runs added for a study of the band edges with spin–orbit coupling (methods run: r²SCAN, r²SCAN+SOC) used 22 vCPU-minutes.", "A calculation may also rest on runs that weren't added for it."]}}